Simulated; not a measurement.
{"formula": "Bi3B5O12", "space_group": "Pnma", "property": "point defect", "of": {"defect": "O vacancy", "site": ["O", "4c", 0.3399, 0.25, 0.1476]}, "method": {"name": "DD-RSH-CAM supercell at one k-point, with the atoms held where r²SCAN+rVV10 left them after a search in PBEsol, and corrected for its size", "program": "VASP 6.6.1, with our DFT code for the band gap and the permittivities, and pydefect 0.10.1 for the correction", "known_error": "Seven anion vacancies' levels were 0.2 eV from measured ones on average."}, "notes": ["The remaining notes are on the crystal's structure and ground state.", "Without spin–orbit coupling, a wide gap in r²SCAN+rVV10 of an oxide of Bi is typically within about 10% of the measured edge of absorption.", "With spin–orbit coupling a gap in r²SCAN+rVV10 is usually too narrow, so it needn't be nearer the real one than the gap without."], "caution": "Some of these results are doubtful; see the notes after them.", "structure": {"cell": {"a": 6.524, "b": 7.714, "c": 18.446}, "sites": [["Bi", "4c", 0.0374, 0.25, 0.1857], ["Bi", "8d", 0.0136, 0.5149, 0.5968], ["B", "4c", 0.2043, 0.25, 0.9888], ["B", "4c", 0.3315, 0.25, 0.4812], ["B", "4c", 0.4352, 0.25, 0.6109], ["B", "8d", 0.1285, 0.5954, 0.2313], ["O", "4c", 0.0291, 0.25, 0.0405], ["O", "4c", 0.1378, 0.25, 0.9141], ["O", "4c", 0.1849, 0.25, 0.4265], ["O", "4c", 0.276, 0.25, 0.5532], ["O", "4c", 0.3399, 0.25, 0.1476], ["O", "4c", 0.3789, 0.25, 0.7692], ["O", "8d", 0.1126, 0.5932, 0.1569], ["O", "8d", 0.1488, 0.057, 0.2666], ["O", "8d", 0.1739, 0.5914, 0.5011]], "relaxed_in": "r²SCAN+rVV10", "starting_structure": "a calculated one from the Materials Project"}, "values": {"host_band_gap_eV": 5.91, "stable_charges": [2, 0, -1, -2], "transition_levels": [{"charges": "+2/0", "above_valence_band_eV": 3.31, "below_conduction_band_eV": 2.6}, {"charges": "0/-1", "above_valence_band_eV": 4.69, "below_conduction_band_eV": 1.22}, {"charges": "-1/-2", "above_valence_band_eV": 4.72, "below_conduction_band_eV": 1.19}]}, "ground_state": {"method": "r²SCAN+rVV10", "program": "our DFT code", "energy_above_hull_meV_per_atom": 16, "magnetic_order": "none"}, "notes_on_the_results": {"notes": ["Charges from +2 to −2 were calculated, in a supercell of 160 atoms whose images lie 10.1 Å apart. There, at one mean-value k-point, away from Γ, VASP relaxed 15 defect structures with PBEsol, and then, with r²SCAN+rVV10, the best at each charge that the defect held. A relaxation stops, often at its first step in the second functional, once it is predicted to gain under 4 meV more in the first or 8 meV in the second, and that gain is counted. One that runs out of steps may have up to 50 meV left. The size correction (after Kumagai and Oba) uses a static permittivity of 9.3 to 16.3 by axis. Of two sites it is on the one that is lowest at a charge of +2, by 5.67 eV in PBEsol. Its other charges were started only there, and on another site its levels may differ. Of the nine sites that O has, only three were calculated.", "VASP then ran DD-RSH-CAM on five of the defect's structures and on the perfect cell, with the atoms held. Those are the states that were stable in r²SCAN or might become so, and the hybrid hasn't tested any other charge. The valence-band top is the perfect cell's highest level, moved by r²SCAN's step from its k-point to the true top, and the gap of 5.9 eV is DD-RSH-CAM's by our DFT code. These values leave out spin–orbit coupling, which narrows the ground state's gap by 0.42 eV. DD-RSH-CAM's share of exact exchange falls from 100% at short range to 26% at long range, which is the inverse of the crystal's electronic permittivity, and is half way between at 0.4 Å.", "As the Fermi level rises through the gap, the defect's charge goes from +2 to 0, then −1, then −2. (+2/0) lies 3.31 eV above the valence-band top and 2.60 eV below the conduction-band bottom. It takes more than one electron at once (negative U), and there the charge +1 lies 0.36 eV higher. (0/−1) lies 4.69 eV above the valence-band top and 1.22 eV below the conduction-band bottom. (−1/−2) lies 4.72 eV above the valence-band top and 1.19 eV below the conduction-band bottom.", "Counting from the valence-band top, the study from r²SCAN+rVV10's energies, in HSE06's gap of 4.7 eV, has (+2/0) at 2.47 eV; (0/−1) at 3.86 eV; (−1/−2) at 3.93 eV. That puts (+2/0) 2.23 eV, (0/−1) 0.84 eV and (−1/−2) 0.76 eV below HSE06's conduction-band bottom.", "At a charge of +2, its 3 nearest Bi (at first 2.09 to 2.25 Å away) move by 0.2 to 0.8 Å outwards. At a charge of 0, its 3 nearest Bi (at first 2.09 to 2.25 Å away) move by up to 0.4 Å inwards. At a charge of −1, with one unpaired electron and 73% of the atoms' spin on three Bi, its 3 nearest Bi (at first 2.09 to 2.25 Å away) move by 0.1 to 0.6 Å inwards. At a charge of −2, its 3 nearest Bi (at first 2.09 to 2.25 Å away) move by 0.1 to 0.7 Å inwards.", "At a charge of +2, DD-RSH-CAM leaves a force of 1.1 eV/Å, net of any in the perfect cell, on an atom, so that state might gain up to some tenths of an eV by relaxing.", "It didn't settle on every site, so a lower one may have been missed.", "The charge −1 is stable by only 0.01 eV, which is within this method's error, so it may not be stable at all. In the study in r²SCAN, the last electron at a charge of −2 is bound hardly more deeply, if at all, than one that traps itself in the perfect crystal, which gains 0.66 eV with its self-interaction avoided. So it may belong or pass to the host, and that charge may not be stable. In our tests on nine oxides of Zn, Cd or main-group metals, DD-RSH-CAM's gap was always wider than the measured one, by 0.7 eV on average. So this gap may be too wide, and levels may lie nearer one edge or both than is given.", "The remaining notes are on the crystal's structure and ground state.", "The ground state's band edges weren't searched for again with spin–orbit coupling, so its gap with that may be too wide."]}, "run_times": {"this_property": ["Our DFT code, r²SCAN DFPT permittivity and Born charges with their ground state (80 atoms, 12 k-points, further k-points of its own for the field's response): 74 s on 16 vCPUs (AMD EPYC).", "Our DFT code, RPA@r²SCAN dielectric matrix at one q-point with its ground state (80 atoms, 2 k-points, 3,872 empty bands, 100 eV screening cutoff): 14 min on 16 vCPUs (Intel Xeon).", "Our DFT code, DD-RSH-CAM single point (80 atoms, 9 k-points): 4.2 min on 32 vCPUs (Intel Xeon).", "Our DFT code, DD-RSH-CAM's screened stand-in single point with band energies (80 atoms, 9 k-points, bands at 5 k-points): 15 min on 32 vCPUs (Intel Xeon).", "Our DFT code, r²SCAN single point, 2 runs (80 atoms): 17 s (12 k-points) and 36 s (48 k-points) on 16 vCPUs (AMD EPYC).", "Our DFT code, r²SCAN single point with band energies, 3 runs (80 atoms, 12 k-points): from 23 s (bands at 7 k-points) to 51 s (bands at 22 k-points) on 16 vCPUs, summing to 1.7 min.", "Our DFT code, HSE06 single point with band energies (80 atoms, 9 k-points, bands at 5 k-points): 8.7 min on 32 vCPUs (AMD EPYC).", "Our DFT code, r²SCAN single point with band energies (80 atoms, 30 k-points, bands at 4 k-points): 28 s on 16 vCPUs (Intel Xeon Platinum 8375C).", "Our DFT code, r²SCAN DFPT Γ-point phonons, permittivity and Born charges with their ground state (80 atoms, 12 k-points, further k-points of its own for the field's response): 4.8 min on 16 vCPUs (AMD EPYC).", "pydefect, finite-size charge corrections, 19 runs: 2 to 5 s each on 4 vCPUs, summing to 63 s.", "Its runs, timed or not, include those on the perfect crystal, and the semilocal search for the defect's structures."]}}